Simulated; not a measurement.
{"formula": "HfZr3As4", "space_group": "P3m1", "property": "orbital make-up of the electronic states", "method": {"name": "r²SCAN, with Löwdin's projections of the states", "program": "our DFT code", "known_error": "In our tests on 61 crystals, our DFT code and VASP agreed within 0.05 eV on a centre and 1 point on a share nine times in ten, but another choice of orbitals often changes a share by 10 to 60% of itself, and typically moves a centre by 0.1 eV, or by 0.3 for an early metal's d and 0.7 for a metal's p."}, "notes": ["Our DFT code projects the states on free atoms' orbitals, made orthogonal by Löwdin's method, and our own script averages over energy, so counts and shares are approximate.", "A shell's centre is the mean energy of the middle 80% of its filled states, over all its element's atoms, and its marks are the means around their 10% and 90% points. Its count includes its share of the bonds, so a formally empty shell has one too.", "Energies are from the Fermi level, and states are counted down to −17 eV. A shell may have gaps between its marks, so its centre is a mean and needn't be a level. Weight in a distant band can pull a mark far out, and the centre too.", "Densities of states are of both spins, and are converged to about 5%, except beside narrow peaks and in dips. Those at the Fermi level are averaged over about 0.1 eV, so beside a steep edge they take in its tail.", "The rest of the states lies in shells that aren't named, such as most elements' outer s, or in no orbital, as between the atoms. Most metals' empty p shells aren't projected on, so their neighbours' counts and shares take in part of that weight.", "These states are calculated without spin–orbit coupling, which would split Hf 5d."], "structure": {"cell": {"a": 3.822, "c": 12.843}, "sites": [["Hf", "1a", 0, 0, 0], ["Zr", "1a", 0, 0, 0.2649], ["Zr", "1b", "1/3", "2/3", 0.499], ["Zr", "1b", "1/3", "2/3", 0.7667], ["As", "1a", 0, 0, 0.6332], ["As", "1b", "1/3", "2/3", 0.1299], ["As", "1c", "2/3", "1/3", 0.382], ["As", "1c", "2/3", "1/3", 0.8856]], "relaxed_in": "r²SCAN", "starting_structure": "a calculated one from the Open Quantum Materials Database"}, "values": {"filled_shells": {"Hf 5d": {"electrons_per_atom": 3.1, "centre_eV": null, "lower_mark_eV": null, "upper_mark_eV": -0.6}, "Zr 4d": {"electrons_per_atom": 3.1, "centre_eV": -3.08, "lower_mark_eV": null, "upper_mark_eV": -0.5}, "As 4s": {"electrons_per_atom": 1.5, "centre_eV": -11.84, "lower_mark_eV": -12.7, "upper_mark_eV": -10.4}, "As 4p": {"electrons_per_atom": 3.8, "centre_eV": -3.91, "lower_mark_eV": -5.6, "upper_mark_eV": -2.3}}, "states_at_the_fermi_level_per_eV_per_atom": 0.33, "mean_states_per_eV_per_atom_in_ranges_from_the_fermi_level": {"−1.5 to 0 eV": 0.33, "−0.3 to 0 eV": 0.28, "0 to 0.3 eV": 0.34, "0 to 1.5 eV": 0.61}, "shares_at_the_fermi_level_percent": {"Zr 4d": 69, "Hf 5d": 19, "As 4p": 7, "As 4s": 1, "the rest": 4}, "states_at_the_fermi_level_per_eV_per_atom_of_its_element": {"Hf 5d": 0.49, "Zr 4d": 0.6, "As 4s": 0.003, "As 4p": 0.047}}, "ground_state": {"method": "r²SCAN", "program": "our DFT code", "energy_above_hull_meV_per_atom": 0, "magnetic_order": "none"}, "notes_on_the_results": {"notes": ["Part of Hf 5d lies far down, among the s bands, which pull its lower mark down to −9.2 eV, and can pull its centre too, which comes out at −3.48 eV, so neither is given as a value.", "Part of Zr 4d lies far down, among the s bands, which pull its lower mark down to −8.0 eV, so that isn't given as a value.", "Within 1.5 eV of the Fermi level the density of states, per eV and atom and averaged over about 0.1 eV, is highest (0.91) at +1.30 eV. Within 1.5 eV of the Fermi level it is lowest (0.18) at the lower end of that range."]}, "run_times": {"this_property": ["Our DFT code, r²SCAN single point with density of states (8 atoms, 363 k-points, 2,000-point k-mesh for the density of states): 27 s on 16 vCPUs (AMD EPYC)."]}}